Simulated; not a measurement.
{"formula": "TaNbC", "space_group": "C2/m", "property": "relaxed structure and formation energy", "method": {"name": "r²SCAN", "program": "dft", "known_error": "On alloys and other crystals with few anions or none in our tests, it missed measured formation enthalpies by 0.05 eV per atom and volumes by 1.5% on average. Its competing phases and elements may have used any of our builds. Put on one zero, their energies agreed within 0.13 meV per atom in nine of ten, but about one magnetic run in fifty ended in another state."}, "notes": ["A learned potential took the relaxation's first steps, and DFT finished it. No distortion of lower symmetry was looked for, except any that an order of spins or orbitals brings, so the crystal may be unstable against one.", "The values with spin–orbit coupling rest on a further run, with no atom moved. All the others leave it out.", "The hull is built from a list of measured and predicted phases of these elements, in the same method. Most of those were relaxed by a learned potential and then loosely by DFT, which in a few left the potential's cell as it was.", "In our tests the cohesive energies of 22 transition metals missed by 0.4 eV per atom on average, and a compound carries its elements' errors in proportion.", "The states at the Fermi level are averaged over about 0.1 eV.", "The formation energy is relative to bcc Ta, bcc Nb and graphite.", "Our list of phases has no other structure of this formula, so none was compared."], "structure": {"cell": {"a": 11.3, "b": 3.121, "c": 5.409, "beta": 118.59}, "sites": [["Ta", "4i", 0.1239, 0, 0.4574], ["Nb", "4i", 0.3758, 0, 0.0427], ["C", "4i", 0.2507, 0, 0.2532]], "relaxed_in": "r²SCAN", "before_relaxation": {"source": "a calculated one from the Alexandria database", "space_group": "C2/m", "cell": {"a": 11.343, "b": 3.139, "c": 5.435, "beta": 118.56}, "sites": [["Ta", "4i", 0.1241, 0, 0.4582], ["Nb", "4i", 0.3757, 0, 0.042], ["C", "4i", 0.2508, 0, 0.2541]]}}, "values": {"formation_energy_eV_per_atom": -0.641, "energy_above_hull_meV_per_atom": 4, "cohesive_energy_eV_per_atom": 7.98, "band_gap_eV": 0.0, "states_at_fermi_level_per_eV_per_atom": 0.23, "unenhanced_sommerfeld_coefficient_mJ_per_K2_per_mol_of_atoms": 0.54, "density_g_per_cm3": 11.33, "volume_Å3_per_atom": 13.96, "magnetic_order": "none", "formation_energy_with_spin_orbit_eV_per_atom": -0.646, "band_gap_with_spin_orbit_eV": 0.0, "states_at_fermi_level_with_spin_orbit_per_eV_per_atom": 0.22, "dimensions_of_bonding": 3, "is_polar": false, "nearest_neighbours_Å": {"Ta–C": 2.18, "Nb–C": 2.2}, "neighbours": {"Ta": "3 C (2 at 2.18 and 1 at 2.19 Å), 5 Ta (1 at 3.05, 2 at 3.08 and 2 at 3.12 Å) and 7 Nb (2 at 3.05, 1 at 3.08 and 4 at 3.12 Å)", "Nb": "3 C at 2.20 Å, 7 Ta (2 at 3.05, 1 at 3.08 and 4 at 3.12 Å) and 5 Nb (1 at 3.05, 2 at 3.08 and 2 at 3.12 Å)", "C": "3 Ta (2 at 2.18 and 1 at 2.19 Å) and 3 Nb at 2.20 Å [CTa₃Nb₃ octahedron]"}, "lowest_mixture_of_other_formulas": [{"formula": "Nb2C", "space_group": "Pnma", "share_of_atoms": 0.5, "formation_energy_eV_per_atom": -0.591, "structure_is_from": "the Materials Project"}, {"formula": "Ta2C", "space_group": "P-3m1", "share_of_atoms": 0.5, "formation_energy_eV_per_atom": -0.698, "structure_is_from": "the Materials Project"}], "energy_above_that_mixture_meV_per_atom": 4}, "notes_on_the_results": {"notes": ["Through its 3 C, Ta shares edges with 2 Ta and 1 Nb, and corners with 2 Ta (Ta–C–Ta 91°) and 7 Nb. Through its 3 C, Nb shares edges with 1 Ta and 2 Nb, and corners with 7 Ta and 2 Nb (Nb–C–Nb 90°).", "The relaxed crystal is itself among the listed phases, one from Alexandria.", "No lower state came from starting with parallel spins.", "Its electrons could fill whole bands, but these overlap the next by at least 0.78 eV."]}, "run_times": {"relaxation_and_ground_state": ["The learned potential PET-MAD, first guess at the structure, which DFT may not use (6 atoms): 15 s on 4 vCPUs (AMD EPYC).", "r²SCAN single point, 5 runs (6 atoms): from 6 s (384 k-points, light settings) to 17 s (1,125 k-points) on 4 vCPUs (AMD EPYC), summing to 55 s.", "r²SCAN relaxation (6 atoms, 480 k-points, 5 steps): 8 s on 16 vCPUs (AMD EPYC).", "r²SCAN single point with band energies, 2 runs (6 atoms, 512 k-points): 12 s (bands at 798 k-points) and 35 s (bands at 2,521 k-points) on 16 vCPUs (AMD EPYC).", "r²SCAN single point with band energies, 2 runs (6 atoms, 512 k-points): 10 s (bands at 68 k-points) and 16 s (bands at 73 k-points) on 4 vCPUs (AMD EPYC).", "r²SCAN single point with density of states (6 atoms, 243 k-points, 1,944-point k-mesh for the density of states): 7 s on 16 vCPUs (AMD EPYC).", "r²SCAN+SOC single point with density of states (6 atoms, 243 k-points, 1,944-point k-mesh for the density of states): 21 s on 16 vCPUs (AMD EPYC).", "Together these used 29 vCPU-minutes."]}}